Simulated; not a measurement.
{"material": "amorphous SiO₂/largely crystalline HfO₂ with an oxide layer of 50% Pr and 50% W", "family": "dipole layers between amorphous silica and largely crystalline hafnia", "design": {"dopant": "Pr", "codopant": "W", "share": 50}, "added_cations_1e14_per_cm2": {"Pr": 3.63, "W": 3.63}, "method": "Learned potentials made this structure. NEP89 quenched the two films, and PET-MAD relaxed them, and then, with every mass set to 25 u, melted the middle of the stack at 5000 K, held it at 3200 K for 4.5 ps, cooled it to 1400 K in 9 ps and then to 100 K, and relaxed it. r²SCAN in our DFT code at 500 eV (PAW, Γ point, dipole correction) then relaxed it for up to 12 steps, towards 0.12 eV/Å. Atoms tagged 0 stayed where the potentials put them, and those tagged 2 moved as one body. The undoped stacks' and crystalline oxides' values were calculated beforehand in our DFT code, with the same PAW files. A threshold shift is the vacuum step of a blank, which is the same stack with a layer of HfO₂, less this stack's. The learned potential is poor for open 4f shells, so it melted La in place of Pr, and only the DFT relaxation tells the two apart. There Pr is trivalent, with its 4f electrons held in the core, so their levels are left out of the gap.", "check_against_measurements": "This method missed its check: for six elements, differences between mean shifts were 0.32 V off, where 0.25 was allowed and predicting no change gives 0.44. That supports a large change's direction, and not its size. The other quantities are unchecked. No measured shift was compared for Pr. No measured shift was compared for W.", "limits": "There is no silicon channel, gate metal or fixed charge, and the layer was put at the interface by hand. The potentials have no explicit long-range electrostatics. PET-MAD's energies favour large dipoles more than r²SCAN's do, so it probably exaggerates differences between layers. The slab's free faces can set its gap. The melt's height is fixed by an assumed volume for each oxide, which the added thickness mostly repeats.", "note": "This is one small glass. Its step scatters from glass to glass by 0.6 to 1.2 V, depending on the layer, so only the mean of many is a prediction. A state's shares are as our DFT code divides it among the atoms, and another division would give other shares.", "caution": "Some of these results are doubtful; see the notes after them.", "zero_of_the_shifts": "The blank only adds HfO₂ to HfO₂, which should shift nothing, yet its vacuum step lies 0.26 ± 0.05 V from that of the stack with no layer, for an unknown cause. So the zero of these shifts is unsure by about that much, and those from the blank were mostly more negative than the measured ones.", "threshold_shift_of_all_cells_V": {"mean": -0.408, "standard_error": 0.081, "cells": 127, "mean_from_the_stack_with_no_layer": -0.145}, "r2SCAN": {"vacuum_step_hafnia_less_silica_eV": -1.183, "slab_gap_eV": 3.424, "highest_filled_state_shares": {"Si": 0.01, "O": 0.96, "Hf": 0.03, "W": 0.0, "Pr": 0.01}, "lowest_empty_state_shares": {"Si": 0.0, "O": 0.39, "Hf": 0.04, "W": 0.55, "Pr": 0.02}, "threshold_shift_V": -0.838, "largest_force_left_eV_per_angstrom": 0.105, "dopants": {"Pr": {"effective_coordination_number": 5.78, "oxygen_bond_angstrom": 2.447, "share_of_its_oxygens_on_Si": 0.32, "share_of_its_oxygens_on_Hf": 0.41}, "W": {"effective_coordination_number": 4.49, "oxygen_bond_angstrom": 1.835, "share_of_its_oxygens_on_Si": 0.11, "share_of_its_oxygens_on_Hf": 0.44}}, "Si_O_Si_bridges": 45, "oxygens_on_one_Si": 6, "O_O_bonds": 0}, "structure_from_the_learned_potentials": {"cell_angstrom": [10.5, 10.5, 30.0], "elements": "Si O O Si O O Si O O O O O O O O O O O Si Si O Si O O O O Si Si O O Si O O Si Si O Si O Si Si O O O O Si Si O O O O O O O Si Si O O O Si Si Si O O Si O O O Si O O O Si O Hf Hf O Hf O O O Hf O O Hf O O O O O O Hf Hf Hf O O O O Hf O Hf Hf O O Hf Hf O O Hf O Hf Hf O Hf O Hf O Hf O O O O O Hf O O Hf O O O Hf O O O O O O O O O O O Hf O Hf O O O O W O O W O Pr O O O O Pr Pr O O O W Pr O O O O W", "tags": "11011001011100100110111101100100010001010000011110010010001101101000101011122212211221222112121122221112122112222112111122112212112121122122111211111111111111111111111111", "positions_angstrom": [[4.468, 9.887, 11.486], [3.515, 6.814, 9.673], [6.627, 9.704, 5.388], [10.171, 0.759, 11.323], [7.607, 6.144, 12.321], [6.718, 4.893, 7.582], [4.509, 2.993, 8.295], [5.864, 2.93, 9.184], [7.6, 8.615, 7.68], [0.845, 0.379, 12.421], [5.214, 5.471, 11.596], [7.47, 9.635, 10.04], [5.556, 5.339, 5.245], [1.045, 4.351, 5.906], [4.3, 9.906, 9.879], [8.348, 3.036, 8.245], [1.243, 9.675, 5.519], [7.432, 4.688, 10.182], [0.782, 5.482, 11.975], [0.204, 8.68, 6.296], [3.71, 8.427, 11.793], [7.612, 9.856, 11.64], [3.574, 0.601, 12.117], [10.157, 6.542, 12.455], [4.457, 6.346, 7.364], [8.625, 0.617, 11.892], [2.686, 7.503, 10.848], [7.862, 9.688, 6.465], [9.864, 2.401, 6.208], [0.514, 4.75, 10.531], [4.021, 10.445, 8.405], [7.293, 3.114, 5.797], [2.915, 6.08, 5.272], [0.939, 3.233, 9.945], [3.371, 5.82, 8.427], [4.822, 3.277, 6.716], [7.117, 3.914, 8.826], [10.295, 10.187, 10.119], [1.555, 5.878, 6.161], [6.677, 5.873, 11.025], [3.652, 4.265, 8.845], [3.831, 10.454, 5.284], [1.917, 5.953, 7.742], [3.85, 1.557, 8.494], [6.113, 4.17, 6.243], [2.27, 0.624, 13.214], [6.726, 7.141, 9.941], [1.232, 4.436, 13.117], [5.995, 10.042, 12.035], [1.891, 1.73, 6.137], [5.171, 9.845, 7.423], [2.356, 2.918, 10.636], [8.015, 0.734, 6.954], [0.844, 2.901, 6.642], [8.699, 7.139, 12.97], [9.223, 9.119, 5.787], [2.683, 10.059, 7.569], [0.941, 3.118, 8.255], [0.067, 8.751, 9.473], [7.728, 8.238, 9.262], [2.395, 0.167, 6.082], [2.222, 6.344, 11.888], [8.389, 8.619, 12.342], [8.362, 2.306, 6.774], [1.387, 8.204, 10.242], [4.749, 7.971, 5.366], [0.517, 7.113, 5.904], [4.431, 6.442, 5.75], [9.27, 7.776, 9.6], [0.293, 8.938, 7.902], [10.354, 2.206, 10.621], [5.069, 9.499, 5.824], [9.91, 7.36, 21.03], [6.061, 5.499, 20.644], [2.869, 8.94, 16.073], [3.568, 9.065, 22.936], [4.685, 7.317, 23.224], [6.05, 0.314, 24.697], [9.806, 5.703, 18.905], [3.566, 5.57, 22.936], [4.683, 0.316, 23.222], [10.297, 3.837, 21.047], [7.64, 1.537, 19.268], [7.349, 9.059, 24.325], [3.568, 2.068, 22.934], [4.88, 3.764, 21.102], [8.818, 5.563, 22.936], [6.094, 2.06, 22.738], [8.493, 0.31, 24.747], [7.456, 9.208, 19.197], [8.621, 7.38, 19.032], [2.1, 9.064, 24.329], [0.548, 5.682, 20.549], [3.244, 3.818, 24.748], [0.406, 4.694, 15.724], [2.495, 2.57, 20.473], [8.493, 3.808, 24.746], [4.683, 3.818, 23.222], [8.498, 7.312, 24.753], [7.345, 2.059, 24.323], [7.641, 0.097, 17.803], [4.176, 4.455, 14.256], [0.957, 9.449, 16.4], [2.097, 2.066, 24.324], [3.536, 3.803, 19.418], [0.801, 3.816, 24.698], [8.82, 9.059, 22.936], [0.558, 9.13, 20.408], [4.97, 2.263, 18.949], [9.937, 7.311, 23.228], [9.933, 3.811, 23.223], [0.848, 9.055, 22.745], [7.348, 5.56, 24.325], [2.259, 2.201, 13.636], [5.904, 8.901, 20.511], [3.249, 7.318, 24.755], [0.703, 0.714, 17.422], [2.306, 7.398, 14.937], [4.724, 2.301, 15.491], [4.595, 8.772, 19.085], [6.096, 9.058, 22.741], [6.056, 7.312, 24.698], [3.418, 7.182, 19.241], [7.223, 7.088, 20.435], [6.051, 3.814, 24.696], [2.097, 5.566, 24.328], [1.915, 7.645, 20.474], [0.844, 2.06, 22.74], [5.407, 0.319, 21.027], [0.676, 1.968, 20.516], [6.096, 5.561, 22.74], [7.279, 4.009, 20.085], [0.846, 5.56, 22.742], [5.045, 7.996, 16.16], [10.072, 8.676, 18.704], [3.244, 0.317, 24.747], [8.817, 2.059, 22.932], [4.762, 5.545, 19.093], [0.806, 7.311, 24.704], [0.802, 0.316, 24.698], [10.103, 0.302, 21.164], [6.228, 2.134, 20.54], [4.765, 7.237, 21.139], [9.934, 0.31, 23.223], [6.575, 3.323, 13.608], [2.463, 7.579, 17.565], [7.474, 9.313, 16.138], [9.266, 0.885, 17.101], [4.349, 1.723, 17.159], [6.225, 5.727, 15.229], [1.343, 0.184, 19.324], [0.777, 3.269, 14.655], [3.108, 0.437, 17.09], [8.702, 3.522, 18.207], [2.188, 5.294, 19.517], [6.328, 7.961, 13.96], [1.151, 2.071, 15.987], [3.276, 3.207, 17.51], [4.261, 6.71, 13.784], [0.267, 7.057, 16.164], [7.883, 6.938, 17.184], [8.757, 7.2, 14.602], [9.76, 2.715, 14.138], [6.792, 7.73, 15.674], [3.929, 3.335, 12.112], [0.169, 2.448, 18.648], [5.832, 0.648, 17.228], [6.884, 3.429, 16.508], [2.74, 10.086, 14.332], [5.881, 3.922, 15.063]]}, "structure_after_r2SCAN": {"cell_angstrom": [10.5, 10.5, 30.0], "elements": "Si O O Si O O Si O O O O O O O O O O O Si Si O Si O O O O Si Si O O Si O O Si Si O Si O Si Si O O O O Si Si O O O O O O O Si Si O O O Si Si Si O O Si O O O Si O O O Si O Hf Hf O Hf O O O Hf O O Hf O O O O O O Hf Hf Hf O O O O Hf O Hf Hf O O Hf Hf O O Hf O Hf Hf O Hf O Hf O Hf O O O O O Hf O O Hf O O O Hf O O O O O O O O O O O Hf O Hf O O O O W O O W O Pr O O O O Pr Pr O O O W Pr O O O O W", "tags": "11011001011100100110111101100100010001010000011110010010001101101000101011122212211221222112121122221112122112222112111122112212112121122122111211111111111111111111111111", "positions_angstrom": [[4.416, 9.896, 11.474], [3.465, 6.873, 9.632], [6.627, 9.704, 5.388], [10.042, 0.818, 11.235], [7.541, 6.116, 12.242], [6.718, 4.893, 7.582], [4.509, 2.993, 8.295], [5.865, 2.922, 9.173], [7.6, 8.615, 7.68], [0.726, 0.378, 12.288], [5.118, 5.428, 11.507], [7.368, 9.63, 10.02], [5.556, 5.339, 5.245], [1.045, 4.351, 5.906], [4.291, 9.887, 9.866], [8.348, 3.036, 8.245], [1.243, 9.675, 5.519], [7.412, 4.69, 10.171], [0.708, 5.52, 11.893], [0.204, 8.68, 6.296], [3.642, 8.447, 11.768], [7.527, 9.876, 11.612], [3.494, 0.622, 12.041], [10.075, 6.546, 12.442], [4.457, 6.346, 7.364], [8.521, 0.646, 11.838], [2.619, 7.575, 10.783], [7.862, 9.688, 6.465], [9.864, 2.401, 6.208], [0.439, 4.8, 10.448], [4.021, 10.445, 8.405], [7.293, 3.114, 5.797], [2.915, 6.08, 5.272], [0.854, 3.259, 9.916], [3.371, 5.82, 8.427], [4.822, 3.277, 6.716], [7.117, 3.914, 8.826], [10.16, 10.274, 10.003], [1.555, 5.878, 6.161], [6.587, 5.855, 10.976], [3.652, 4.265, 8.845], [3.831, 10.454, 5.284], [1.917, 5.953, 7.742], [3.85, 1.557, 8.494], [6.113, 4.17, 6.243], [2.138, 0.618, 13.079], [6.661, 7.125, 9.897], [1.251, 4.455, 12.971], [5.927, 10.087, 12.031], [1.891, 1.73, 6.137], [5.171, 9.845, 7.423], [2.256, 2.89, 10.564], [8.015, 0.734, 6.954], [0.844, 2.901, 6.642], [8.589, 7.135, 12.886], [9.223, 9.119, 5.787], [2.683, 10.059, 7.569], [0.941, 3.118, 8.255], [-0.002, 8.814, 9.46], [7.673, 8.235, 9.26], [2.395, 0.167, 6.082], [2.121, 6.408, 11.787], [8.311, 8.632, 12.295], [8.362, 2.306, 6.774], [1.34, 8.343, 10.239], [4.749, 7.971, 5.366], [0.517, 7.113, 5.904], [4.431, 6.442, 5.75], [9.225, 7.81, 9.62], [0.293, 8.938, 7.902], [10.22, 2.278, 10.575], [5.069, 9.499, 5.824], [9.26, 7.203, 20.634], [5.439, 5.337, 20.262], [2.526, 8.822, 15.837], [2.888, 8.91, 22.535], [4.005, 7.162, 22.824], [5.37, 0.159, 24.296], [9.272, 5.583, 18.502], [2.886, 5.416, 22.535], [4.003, 0.161, 22.821], [9.675, 3.671, 20.615], [7.133, 1.415, 18.994], [6.669, 8.904, 23.924], [2.888, 1.913, 22.533], [4.244, 3.62, 20.71], [8.138, 5.408, 22.536], [5.414, 1.905, 22.338], [7.813, 0.155, 24.346], [6.921, 9.089, 18.921], [8.039, 7.248, 18.744], [1.42, 8.909, 23.928], [-0.038, 5.534, 20.173], [2.564, 3.663, 24.348], [0.181, 4.636, 15.469], [1.96, 2.369, 20.066], [7.813, 3.653, 24.345], [4.003, 3.664, 22.821], [7.818, 7.157, 24.352], [6.665, 1.904, 23.922], [7.185, -0.02, 17.532], [3.905, 4.36, 14.154], [0.581, 9.333, 16.082], [1.417, 1.911, 23.924], [2.944, 3.636, 18.989], [0.121, 3.661, 24.297], [8.139, 8.904, 22.535], [-0.039, 8.988, 20.029], [4.479, 2.19, 18.556], [9.257, 7.156, 22.827], [9.253, 3.656, 22.822], [0.168, 8.9, 22.344], [6.668, 5.406, 23.924], [2.126, 2.188, 13.507], [5.285, 8.769, 20.108], [2.569, 7.163, 24.354], [0.243, 0.58, 17.058], [1.989, 7.335, 14.676], [4.475, 2.154, 15.167], [4.007, 8.595, 18.668], [5.416, 8.903, 22.34], [5.376, 7.157, 24.298], [2.838, 6.991, 18.953], [6.575, 6.941, 20.072], [5.371, 3.66, 24.296], [1.417, 5.412, 23.927], [1.268, 7.445, 20.13], [0.164, 1.905, 22.34], [4.776, 0.18, 20.609], [0.136, 1.793, 20.139], [5.415, 5.406, 22.339], [6.694, 3.878, 19.791], [0.166, 5.405, 22.342], [4.654, 7.871, 15.798], [9.497, 8.528, 18.302], [2.563, 0.162, 24.346], [8.137, 1.904, 22.532], [4.17, 5.379, 18.698], [0.126, 7.156, 24.303], [0.122, 0.161, 24.297], [9.474, 0.143, 20.759], [5.645, 1.995, 20.187], [4.113, 7.09, 20.746], [9.253, 0.155, 22.822], [6.256, 3.21, 13.334], [1.939, 7.415, 17.271], [7.072, 9.258, 15.828], [8.802, 0.759, 16.815], [3.926, 1.605, 16.79], [6.001, 5.62, 14.911], [0.812, 0.002, 19.0], [0.558, 3.246, 14.384], [2.656, 0.345, 16.807], [8.223, 3.384, 18.018], [1.605, 5.119, 19.165], [6.045, 7.842, 13.647], [0.677, 1.901, 15.617], [2.821, 3.096, 17.048], [3.968, 6.628, 13.629], [-0.064, 6.964, 16.029], [7.288, 6.814, 16.932], [8.498, 7.182, 14.509], [9.582, 2.862, 13.637], [6.45, 7.657, 15.38], [3.84, 3.272, 12.034], [-0.258, 2.326, 18.275], [5.358, 0.464, 16.973], [6.57, 3.315, 16.287], [2.556, 10.03, 14.162], [5.622, 3.835, 14.818]]}, "notes_on_the_results": {"known_limit": "Where our DFT code holds a lanthanide's 4f shell in the core, it uses pslibrary's PAW files with an added f projector. That projector was set by agreement with VASP, so a repeat in VASP isn't wholly independent. "}, "run_times": ["melt and quench of 2 cells with the learned potential PET-MAD, 64 runs (170 atoms): 2,576 to 5,684 s each on 4 vCPUs (AMD EPYC, Intel Xeon).", "r²SCAN relaxation in our DFT code, 128 runs (170 atoms): 158 to 1,750 s each on 16 vCPUs (AMD EPYC, Intel Xeon).", "HSE06 single point in our DFT code, 4 runs (170 atoms): 580 to 999 s each on 16 vCPUs (AMD EPYC, Intel Xeon)."]}